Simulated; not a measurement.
{"formula": "Ca2InVO6", "space_group": "P2_1/c", "property": "spin–orbit splittings at the band edges", "method": {"name": "r²SCAN with spin–orbit coupling", "program": "dft", "known_error": "In our tests on 11 semiconductors with no atom heavier than tellurium, r²SCAN's split-off energies were typically 5% under the measured ones (in Carrier and Wei, arXiv:cond-mat/0403409), while its gaps are usually too narrow, and its spin splittings have had only one test against measurement (Sakano et al., arXiv:1205.3005)."}, "notes": ["The bands, and so the gap, were made self-consistent with spin–orbit coupling, with no atom moved.", "The crystal has an inversion, which with time reversal keeps every level twofold, so no band's spins are split.", "Coordinates of k are in the reciprocal axes of the conventional cell.", "The remaining notes are on the crystal's structure and ground state.", "In our tests on thirteen oxides of pentavalent V, the gap in r²SCAN was from 13% narrower than the measured one to 30% wider, and more often wider."], "values": {"r²SCAN_gap_without_the_coupling_eV": 2.3, "r²SCAN_gap_with_the_coupling_eV": 2.3, "valence_top_at": "zone-boundary point k = (0.5, 0, −1)", "conduction_bottom_at": "Γ", "valence_spin_splitting_meV": 0, "valence_spin_splitting_coefficient_α_eV_Å": 0, "conduction_spin_splitting_meV": 0, "conduction_spin_splitting_coefficient_α_eV_Å": 0}, "structure": {"cell": {"a": 5.404, "b": 5.593, "c": 9.45, "beta": 125.08}, "sites": [["Ca", "4e", 0.2346, 0.0553, 0.7485], ["In", "2a", 0, 0, 0], ["V", "2d", 0.5, 0, 0.5], ["O", "4e", 0.172, 0.1861, 0.4534], ["O", "4e", 0.2641, 0.7207, 0.446], ["O", "4e", 0.3634, 0.0323, 0.2677]], "relaxed_in": "r²SCAN", "starting_structure": "a guess, made by putting other elements into a known structure and scaling its cell"}, "ground_state": {"method": "r²SCAN", "program": "dft", "energy_above_hull_meV_per_atom": 89, "magnetic_order": "none"}, "notes_on_the_results": {"notes": ["Without the coupling, neither edge is a threefold level that lies clear of the other bands, so no split-off energy is given."]}, "run_times": {"this_property": ["r²SCAN+SOC single point with band energies (20 atoms, 36 k-points, with a search for the band edges over many further k-points): 19 s on 16 vCPUs (AMD EPYC)."]}}